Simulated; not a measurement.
{"formula": "HfVGe", "space_group": "I4/mmm", "property": "phonon-limited electrical resistivity", "method": {"name": "An attempt at harmonic phonons and their coupling to each spin's electrons by linear response in PBEsol, without spin–orbit coupling", "program": "dft", "known_error": "It leaves out magnons and disorder of the spins, and in our tests it gave 0.24 to 0.79 times the measured resistivities of seven magnets that are ordered at 300 K, and Fe's current a polarisation of 21%, against 77% measured in a film (arXiv:2412.20531)."}, "notes": ["It's in PBEsol since we don't run r²SCAN's linear response on magnets."], "caution": "The crystal's structure or ground state is in some doubt; see the notes after the results.", "structure": {"cell": {"a": 3.724, "c": 14.387}, "sites": [["Hf", "4e", 0, 0, 0.1769], ["V", "4c", 0, 0.5, 0], ["Ge", "4e", 0, 0, 0.3709]], "relaxed_in": "r²SCAN", "starting_structure": "a calculated one from the Materials Project"}, "values": {"resistivity_300K_microohm_cm": null}, "ground_state": {"method": "r²SCAN", "program": "dft", "energy_above_hull_meV_per_atom": 0, "magnetic_order": "antiferromagnetic"}, "notes_on_the_results": {"notes": ["No value is given. PBEsol loses its moments, so the response would be of another state than the ground state's. Either state may be the real one.", "The remaining notes are on the crystal's structure and ground state.", "Only some starts reach its moments, and DFT often gives such a metal moments that the real one lacks, so this one's may not be real."]}, "run_times": {"this_property": ["PBEsol single point, 3 runs (12 atoms): from 13 s (50 k-points, spin-polarised) to 55 s (484 k-points, spin-polarised) on 4 vCPUs, summing to 83 s.", "PBEsol relaxation (12 atoms, 196 k-points, 6 steps): 12 s on 4 vCPUs (AMD EPYC).", "Together these used 6.3 vCPU-minutes."]}}